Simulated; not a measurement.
{"formula": "CrMn4Co10Si5", "space_group": "R-3m", "property": "electric field gradients and quadrupole couplings", "method": {"name": "r²SCAN", "program": "dft", "known_error": "In our tests on 74 crystals, none a known magnet or with a U, 83 quadrupole couplings lay typically 10% from the measured ones, but small ones can be far off, and in four salts with nearly degenerate d orbitals Fe's Mössbauer splittings were mostly 1.6 to 3 times too large."}, "notes": ["The gradients are for atoms at rest. Vzz is the tensor's principal value of largest size. A coupling is the size of eQVzz/h, for the isotope's tabulated quadrupole moment Q (Stone, IAEA, INDC(NDS)-0833, 2021). A site's number counts its element's sites in the structure's order.", "The gradients are those of the magnetic state, whose order, uneven filling of the orbitals or slight distortion can give a site a gradient or an asymmetry that the structure's symmetry forbids. Where it makes a site's atoms differ, the largest is given. An NQR line leaves out the hyperfine field of that order, which would split it.", "The remaining notes are on the crystal's structure and ground state.", "r²SCAN can give a metal moments that are too large, or that the real one lacks, and can choose the wrong order."], "caution": "Some of these results are doubtful; see the notes after them.", "values": {"sites": {"Cr": {"Vzz_1e21_V_per_m2": -0.88, "asymmetry": 0.0, "isotope": "53Cr", "quadrupole_coupling_size_MHz": 3.2, "highest_NQR_line_MHz": 1.6}, "Mn1": {"Vzz_1e21_V_per_m2": -0.13, "asymmetry": 0.0, "isotope": "55Mn", "quadrupole_coupling_size_MHz": 1.05, "highest_NQR_line_MHz": 0.314}, "Mn2": {"Vzz_1e21_V_per_m2": 0.33, "asymmetry": 0.0, "isotope": "55Mn", "quadrupole_coupling_size_MHz": 2.62, "highest_NQR_line_MHz": 0.787}, "Co1": {"Vzz_1e21_V_per_m2": 0.39, "asymmetry": 0.0, "Vzz_axis": "along c (along its bonds to Cr and Si)", "isotope": "59Co", "quadrupole_coupling_size_MHz": 3.97, "highest_NQR_line_MHz": 0.851}, "Co2": {"Vzz_1e21_V_per_m2": -0.13, "asymmetry": 0.0, "Vzz_axis": "along c (along its bonds to Mn and Si)", "isotope": "59Co", "quadrupole_coupling_size_MHz": 1.37, "highest_NQR_line_MHz": 0.293}, "Co3": {"Vzz_1e21_V_per_m2": -0.1, "asymmetry": 0.0, "Vzz_axis": "along c (along its bonds to Mn and Si)", "isotope": "59Co", "quadrupole_coupling_size_MHz": 1.05, "highest_NQR_line_MHz": 0.225}, "Co4": {"Vzz_1e21_V_per_m2": -0.48, "asymmetry": 0.0, "Vzz_axis": "along c (along its bonds to Mn and Si)", "isotope": "59Co", "quadrupole_coupling_size_MHz": 4.84, "highest_NQR_line_MHz": 1.04}, "Co5": {"Vzz_1e21_V_per_m2": 0.11, "asymmetry": 0.0, "Vzz_axis": "along c (along its bonds to Mn and Si)", "isotope": "59Co", "quadrupole_coupling_size_MHz": 1.07, "highest_NQR_line_MHz": 0.23}, "Si1": {"Vzz_1e21_V_per_m2": -0.05, "asymmetry": 0.0}, "Si2": {"Vzz_1e21_V_per_m2": -0.01}, "Si3": {"Vzz_1e21_V_per_m2": 0.01}}}, "structure": {"cell": {"a": 3.949, "c": 48.37}, "sites": [["Cr", "3a", 0, 0, 0], ["Mn", "6c", 0, 0, 0.2], ["Mn", "6c", 0, 0, 0.4], ["Co", "6c", 0, 0, 0.0499], ["Co", "6c", 0, 0, 0.15], ["Co", "6c", 0, 0, 0.2501], ["Co", "6c", 0, 0, 0.3499], ["Co", "6c", 0, 0, 0.4499], ["Si", "3b", 0, 0, 0.5], ["Si", "6c", 0, 0, 0.1002], ["Si", "6c", 0, 0, 0.3002]], "relaxed_in": "r²SCAN", "starting_structure": "a calculated one from the Materials Project"}, "ground_state": {"method": "r²SCAN", "program": "dft", "energy_above_hull_meV_per_atom": 0, "magnetic_order": "ferromagnetic"}, "notes_on_the_results": {"notes": ["At Co5, a coarser mesh of k-points changes the gradient by 9%.", "By Löwdin's projections, Co1's d orbitals hold 7.96 electrons, and dxy + dx²−y² − (dxz + dyz)/2 − dz² is +0.02, with z along the axis of Vzz; Co2's d orbitals hold 7.98 electrons, and dxy + dx²−y² − (dxz + dyz)/2 − dz² is 0.00, with z along the axis of Vzz; Co4's d orbitals hold 7.95 electrons, and dxy + dx²−y² − (dxz + dyz)/2 − dz² is −0.02, with z along the axis of Vzz. These counts move charge from anions to cations, so they compare only between sites with like neighbours, and to about 0.03 electron. A positive imbalance makes Vzz more positive, but uneven p orbitals, which aren't counted, often outweigh it.", "At Cr, Mn1, Mn2, Si1, Si2 and Si3, a coarser mesh of k-points may change the gradient by up to a quarter, or by 0.04 × 10²¹ V/m² where it is small.", "At Si2 the asymmetry comes out as 0.00. Only Vzz is given as a value, and it shows only that the gradient is near zero, since in a metal so small a one may be mostly the k-mesh's noise.", "At Si3 the asymmetry comes out as 0.00. Only Vzz is given as a value, and it shows only that the gradient is near zero, since in a metal so small a one may be mostly the k-mesh's noise."]}, "run_times": {"this_property": ["r²SCAN single point with electric field gradients, 2 runs (20 atoms, spin-polarised): 35 s (400 k-points) and 85 s (1,024 k-points) on 16 vCPUs (AMD EPYC).", "r²SCAN single point (20 atoms, 1,323 k-points, spin-polarised): 2.6 min on 16 vCPUs (AMD EPYC).", "Together these used 74 vCPU-minutes."]}}